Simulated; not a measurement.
{"formula": "NiRuRhPt", "space_group": "I-4m2", "property": "magnetic ordering temperature, exchange couplings and magnons", "method": {"name": "r²SCAN linear response, with a classical Monte Carlo", "program": "The DFT code and UppASD 6.0.2"}, "notes": ["The spins are turned slightly, with all the electrons free to relax, and the energy is mapped on E = −Σ J e·e over pairs of unit vectors, so a positive J favours parallel spins.", "The Curie–Weiss temperature is much rougher than an ordering temperature, and can have the wrong sign where couplings compete.", "A coupling's neighbours are the number of such pairs that an atom of its first site has, on average.", "The values leave out spin–orbit coupling."], "caution": "Some of these results are doubtful; see the notes after them.", "structure": {"cell": {"a": 3.745, "c": 7.573}, "sites": [["Ni", "2a", 0, 0, 0], ["Ru", "2b", 0, 0, 0.5], ["Rh", "2c", 0, 0.5, 0.25], ["Pt", "2d", 0, 0.5, 0.75]], "relaxed_in": "r²SCAN", "starting_structure": "a calculated one from the Alexandria database"}, "values": {"neel_temperature_K": 68, "mean_field_temperature_K": 95, "curie_weiss_temperature_K": -64, "model_keeps_the_order": true, "magnon_bandwidth_meV": 98, "fastest_magnon_speed_km_per_s": 56, "mean_spins_with_what_they_induce_μB": {"Ni": 0.68}, "chief_couplings": [{"pair": "Ni–Ni", "distance_Å": 3.74, "neighbours": 4, "spins": "half opposed", "J_meV": 1.92}, {"pair": "Ni–Ni", "distance_Å": 4.62, "neighbours": 8, "spins": "half opposed", "J_meV": -0.33}, {"pair": "Ni–Ni", "distance_Å": 5.3, "neighbours": 4, "spins": "opposed", "J_meV": -4.46}, {"pair": "Ni–Ni", "distance_Å": 7.03, "neighbours": 16, "spins": "half opposed", "J_meV": -0.24}, {"pair": "Ni–Ni", "distance_Å": 7.57, "neighbours": 2, "spins": "opposed", "J_meV": 0.59}, {"pair": "Ni–Ni", "distance_Å": 10.59, "neighbours": 4, "spins": "parallel", "J_meV": 1.24}, {"pair": "Ni–Ni", "distance_Å": 10.65, "neighbours": 8, "spins": "opposed", "J_meV": -0.41}]}, "ground_state": {"method": "r²SCAN", "program": "dft", "energy_above_hull_meV_per_atom": 72, "magnetic_order": "antiferromagnetic"}, "notes_on_the_results": {"notes": ["The state that began with all its spins parallel has lost its moments, and lies 4.9 meV per spin above this order in r²SCAN, which is far less than parallel spins do in the model. So its spins don't follow the model, and none of these values can be relied on.", "In this calculation it is a metal.", "All of one atom's couplings add up to: Ni +25.0 meV. In such a sum each counts as positive where it favours this order. The model fades them out between 12 and 24 Å, and each sum is of the faded ones, though the chief couplings are given whole. Pairs that the crystal's symmetry relates have different couplings in this order, which no Heisenberg model on a rigid lattice would give. The couplings are therefore averaged for all but the magnons, and then add up to: Ni +24.4 meV. In the model, parallel spins lie 21 meV per spin above this order, with the structure held.", "In the model this order is stable against every small turn, so no spiral, canting or other order lies lower.", "Moments this small change their size as they turn, which the model leaves out, so the temperatures may be wrong by a factor of two or more. Couplings that oppose this order cancel 40% of those that favour it. The Monte Carlo's figure is sensitive to errors in that share.", "The magnons are from linear spin-wave theory without anisotropy. The long waves' speed in the slowest direction couldn't be settled. The higher magnons would be broadened by the electrons' spin flips. The model holds these small moments at a fixed size, so its magnons may be far off.", "The response is on a k-mesh of 882 points, with a smearing of 0.1 eV.", "A metal's distant couplings converge slowly. In our test on 142 metals of up to 16 atoms, by the force theorem, a k-mesh 1.5 times as fine, with the couplings faded out by 36 Å, changed the mean-field temperature by a median 1%. It changed those stiffnesses and magnon speeds that we would give as values by a median 3%, and one in ten by over 14%, and it reversed the order's stability against small turns in 9 of the metals.", "The remaining notes are on the crystal's structure and ground state.", "Only some starts reach its moments, and DFT often gives such a metal moments that the real one lacks, so this one's may not be real."]}, "run_times": {"this_property": ["r²SCAN single point (8 atoms, 144 k-points, spin-polarised, light settings): 12 s on 4 vCPUs (Intel Xeon).", "r²SCAN single point with exchange couplings (8 atoms, 882 k-points, spin-polarised): 13 min on 16 vCPUs (Intel Xeon).", "UppASD, classical Heisenberg Monte Carlo temperature scan with the model's ground state and spin waves (2 spins and 1,062 couplings per cell, supercells of some thousands of spins): 7.9 min on 2 vCPUs (AMD EPYC).", "Together these used 3.9 vCPU-hours."]}}